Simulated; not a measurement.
{"formula": "AgIrBr4", "space_group": "C2/m", "property": "Bader charges", "method": {"name": "r²SCAN+rVV10, with Bader's analysis of the density", "program": "our DFT code", "known_error": "In our tests on over 100 crystals, our DFT code's and VASP's mean charges of an element differed by 0.01 e in the median, and by about 0.3 e at most, in perchlorates, where our DFT code's match a calculation with all the electrons."}, "notes": ["Sites are numbered by element in the order of the structure's list, and are given only where an element's atoms differ by 0.05 e or more.", "A Bader charge is not an oxidation state: in a salt it's usually smaller, and in an alloy it also counts how the atoms share the space.", "Our own script averages the atoms' charges, and gives any maximum of the density on a bond between two like atoms of a non-metal or metalloid to those atoms.", "The values leave out spin–orbit coupling.", "The remaining notes are on the crystal's structure and ground state.", "r²SCAN+rVV10 puts Cu's and Ag's filled d levels too high, so such a compound's gap is typically 1 to 2 eV too narrow, and can close."], "values": {"mean_charges_e": {"Ag": 0.5, "Ir": 0.68, "Br": -0.3}, "charges_of_unlike_sites_e": {"Br1": -0.22, "Br2": -0.37}, "mean_basin_volumes_Å3": {"Ag": 20.6, "Ir": 16.6, "Br": 28.8}}, "structure": {"cell": {"a": 11.692, "b": 3.748, "c": 7.129, "beta": 102.53}, "sites": [["Ag", "2a", 0, 0, 0], ["Ir", "2d", 0, 0.5, 0.5], ["Br", "4i", 0.1189, 0, 0.4091], ["Br", "4i", 0.3726, 0, 0.1688]], "relaxed_in": "r²SCAN+rVV10", "starting_structure": "a calculated one from the Alexandria database"}, "ground_state": {"method": "r²SCAN+rVV10", "program": "our DFT code", "energy_above_hull_meV_per_atom": 37, "magnetic_order": "none"}, "run_times": {"this_property": ["Our DFT code, r²SCAN+rVV10 single point with Bader charges (6 atoms, 288 k-points): 37 s on 4 vCPUs (Intel Xeon)."]}}